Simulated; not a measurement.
{"property": "core-level binding energies and their shifts (XPS)", "surface": "Si₀.₅Ge₀.₅(100)-(2×1), with one H on each dimer atom", "species": "S (sulfur atom), adsorbed whole. It is bonded to 1 Ge and 1 Si of the surface. Within the slab 1 Ge–Si bond opened.", "structure_from": "r²SCAN+rVV10 in our DFT code relaxed it, after a search with a learned potential. It's the lowest structure found in which the adsorbate stays whole, and its reactions, which may lead lower, weren't searched for. In that functional it lies at -4.30 eV from the clean slab and the free adsorbate.", "series": ["Core levels after adsorption of single atoms on Si₀.₅Ge₀.₅(100)-(2×1), with one H on each dimer atom, changing the element"], "slab": "The slab was cut from the bulk crystal, with 7 atomic layers and an H-capped back. The lowest 2 layers and their H are held. Here its cell has 28 Si, 28 Ge, 24 H and S in all, on 1.22 nm², which makes 0.82 of the added species per nm². The alloy is one random arrangement, with each layer half Ge and every dimer Si–Ge, whereas Ge gathers at a real face.", "definition": "A binding energy is the energy that takes one electron out of that atom's core shell, with the other electrons relaxed and the nuclei held, as in the main line of an X-ray photoelectron spectrum (XPS). It counts from the clean face's vacuum level, with the substrate's own lines held where they are on the clean face, as spectra are aligned in practice. A measured spectrum counts from the sample's Fermi level, and so lies several eV lower, so it's the distances between the lines here, the substrate's included, that compare with one. A shift is this line less the other, so that a positive one is a higher binding energy. Its initial-state part is the change in the depth of the shell's Kohn–Sham level without a hole, and its final-state part is the rest, which is negative where the hole is better screened. Satellites, multiplets and vibrations are left out.", "method": "Plane-wave PAW DFT in VASP 6.6.1, in r²SCAN, HSE06 and PBEsol, all on that one structure, with a cutoff of 450 eV, real-space projectors, Gaussian smearing of 0.05 eV, a shifted 2×2 mesh, and the Coulomb kernel cut off across the vacuum. The PAW files are Si_GW, Ge_d, H and S_GW. Each energy is the difference of two self-consistent total energies, with and without the hole (ΔSCF). The hole is spherical and has no spin, and the rest of the core is frozen. The runs have no spin. The electron leaves the slab. Our own classical correction turns the thin slab, with a hole in every cell, into a thick solid with one hole. It treats the hole as a charge in a layered dielectric (after Komsa and Pasquarello, Phys. Rev. Lett. 110, 095505, 2013), whose permittivity is the slab's own answer to a field in r²SCAN. With a hole the bands' fillings are held, with few or no empty bands, so VASP's warnings of too few bands and of their order are expected. The energy is minimised until a step gains under 3 meV, or for at most 16 steps (twice, if those still gain over 30), in PBEsol from the ground state's orbitals, and then in each other functional from the last one's. That aims at the state which grows out of the ground state, though where the hole pulls an empty level down, electrons can drift into it. Ge's 3d shell is in the valence, so a hole in its 3p shell stands in for one in 3d. HSE06 took one point of that mesh, plus r²SCAN's change from there to the whole mesh. Charges are Bader's, from critic2, and count the hole's own. They're only a rough guide to a shift, since a hole makes its atom's basin swell, and the border between two atoms of one element moves easily. So a species' gain of Bader electrons overstates what the hole draws from the slab, most of all where its atom is bonded to the surface. A bond here is a distance within about 0.4 Å of the sum of two covalent radii.", "scale": "The calculation gives only differences, so each functional is made to match one measured line of each element, which no shift depends on: S 2p3/2 at 170.2 eV in H2S gas (as given by Jolly, 1980); Si 2p3/2 at 107.1 eV in SiH4 gas (our estimate from the 107.3 eV that Ozaki et al., 2016 give for Si 2p, which we take for the doublet's centre); Ge 3d5/2 at 36.85 eV in GeH4 gas (our estimate from the unresolved doublet's 36.9 eV in Perry and Jolly, 1973, on a later calibration).", "known_errors": "Our lab check was on bare and ended faces of Si, Ge, diamond and SiC, small organic molecules on Si and Ge, and bare III–V faces. r²SCAN missed 31 measured shifts between two lines of one element in one sample by 0.12 eV on average, or 25% of their mean size (HSE06 by 0.12 eV and PBEsol by 0.14 eV), and by 0.6 at most, and had the right sign in 24 of the 25 of 0.2 eV or more. It missed 6 distances between lines of unlike elements by 0.17 eV on average, or 0.06% (HSE06 by 0.16 eV and PBEsol by 0.24 eV), and by 0.3 at most. In a change of those from one species or surface to another it missed by 0.23 eV, or 25% of the changes' mean size. That met our own marks. It had no case like this one, with such a species on this sort of substrate, so these values' errors may be larger. On the molecules by which we chose the PAW files, r²SCAN's shifts differed on average from those of all-electron PySCF, whose whole core relaxes, by 0.29 eV for S (6%; 6 molecules; 0.05 eV in the final-state part alone), 0.18 eV for Si (7%; 6 molecules; 0.11 eV in the final-state part alone) and 0.04 eV for Ge (1%; 5 molecules; 0.10 eV in the final-state part alone). In tests on a few insulators and semiconductors, a line moved by 0.03 eV on average and 0.16 at most with the holes twice as far apart, at the same coverage (21 holes, in PBEsol); by 0.03 eV on average and 0.10 at most with a thicker slab (9 holes, in PBEsol); by 0.01 eV on average and 0.08 at most with a finer k-mesh (15 holes, in PBEsol); by 0.03 eV on average and 0.13 at most with a cutoff of 600 eV and exact projectors (9 holes, in r²SCAN). Between our thin slabs of one compound, the distance of the substrate's own lines from each other varies by up to about 0.4 eV (0.7 in SrTiO₃). No shift of a surface species from a free molecule was checked against measurements, and such a one also has the error of the face's vacuum level. The lines are for this coverage, and include the field of the species in the other cells. In three PBEsol tests outside metals, a quarter of the coverage moved a line by 0.14 to 0.37 eV, or 14 to 27% of the species' change to the vacuum level. A line also depends on its structure: bonds 0.02 Å shorter moved one molecule's Hf 4f by 0.22 eV.", "substrate": {"about": "Its own lines are of a hole on one atom near the clean slab's middle, which is only 4 Å under its outermost atoms, moved by their initial-state shifts to the mean of that element's atoms there.", "binding_energy_eV": {"Si 2p3/2": {"r²SCAN": 103.95, "HSE06": 104.0, "PBEsol": 104.08}, "Ge 3d5/2": {"r²SCAN": 33.63, "HSE06": 33.68, "PBEsol": 33.69}}, "standard_deviation_of_those_atoms'_levels_in_r²SCAN_eV": {"Si": 0.18, "Ge": 0.12}, "electronic_permittivity_in_the_slab's_middle_in_r²SCAN": 12.4, "change_of_the_vacuum_level_from_the_clean_face's_in_r²SCAN_eV": 0.19}, "lines": [{"line": "S 2p3/2", "atom": "S1", "which_is": "S, bonded to Si and Ge of the surface", "atoms_like_it_with_itself": 1, "bond_lengths_ang": {"surface Si": [2.15], "surface Ge": [2.26]}, "height_over_the_clean_face's_outermost_heavy_atom_ang": 1.4, "binding_energy_eV": {"r²SCAN": 166.31, "HSE06": 166.28, "PBEsol": 166.36}, "shifts": [{"from": "free H2S's S bonded to 2 H", "eV": {"r²SCAN": -3.89, "HSE06": -3.92, "PBEsol": -3.84}, "initial-state_part_in_r²SCAN_eV": -0.29, "final-state_part_in_r²SCAN_eV": -3.6}], "in_r²SCAN": {"bader_charge_without_and_with_the_hole_e": [-1.05, -0.64], "species'_gain_of_bader_electrons_with_the_hole": 0.59, "correction_for_the_hole's_images_already_included_eV": 2.37}}, {"line": "Si 2p3/2", "atom": "Si2", "which_is": "surface Si bonded to H, Si and Ge, and to S of the species", "atoms_like_it_with_itself": 1, "bond_lengths_ang": {"H": [1.49], "Si": [2.36], "Ge": [2.39], "species S": [2.15]}, "height_over_the_clean_face's_outermost_heavy_atom_ang": 0.1, "binding_energy_eV": {"r²SCAN": 104.66, "HSE06": 104.7, "PBEsol": 104.69}, "shifts": [{"from": "the substrate's own line", "eV": {"r²SCAN": 0.71, "HSE06": 0.7, "PBEsol": 0.61}, "initial-state_part_in_r²SCAN_eV": 0.25, "final-state_part_in_r²SCAN_eV": 0.46}], "in_r²SCAN": {"bader_charge_without_and_with_the_hole_e": [1.4, 0.21], "correction_for_the_hole's_images_already_included_eV": 2.3}}, {"line": "Ge 3d5/2", "atom": "Ge3", "which_is": "surface Ge bonded to H and 2 Ge, and to S of the species", "atoms_like_it_with_itself": 1, "bond_lengths_ang": {"H": [1.54], "Ge": [2.43, 2.44], "species S": [2.26]}, "height_over_the_clean_face's_outermost_heavy_atom_ang": 0.1, "binding_energy_eV": {"r²SCAN": 34.35, "HSE06": 34.39, "PBEsol": 34.34}, "shifts": [{"from": "the substrate's own line", "eV": {"r²SCAN": 0.72, "HSE06": 0.71, "PBEsol": 0.65}, "initial-state_part_in_r²SCAN_eV": 0.39, "final-state_part_in_r²SCAN_eV": 0.33}], "in_r²SCAN": {"bader_charge_without_and_with_the_hole_e": [0.64, 0.42], "correction_for_the_hole's_images_already_included_eV": 2.3}}], "agreement_of_the_functionals": {"shifts_whose_sign_they_agree_on": 3, "shifts_whose_sign_they_disagree_on": 0, "their_mean_span": "0.08 eV, or 5% of the shifts' mean size"}, "clean_face's_top_atoms'_binding_energies_in_r²SCAN_eV": ["Ge bonded to H, 2 Ge and Si, 0.0 Å deep: 33.85", "Si bonded to H and 3 Ge, 0.0 Å deep: 104.17", "Ge bonded to H, 2 Si and Ge, 0.0 Å deep: 33.84", "Ge bonded to H and 3 Si, 0.0 Å deep: 33.86", "Si bonded to H, Si and 2 Ge, 0.1 Å deep: 104.14", "Si bonded to H, 2 Si and Ge, 0.1 Å deep: 104.13", "Ge bonded to Si and 3 Ge, 1.2 Å deep: 33.63", "Si bonded to Si and 3 Ge, 1.3 Å deep: 103.95"], "structure": {"about": "In Å, with z along the outward normal. The atoms with lines are numbered, and the rest of the species and the slab's nearest atoms follow.", "cell_ang": [[11.067, 0.0, 0.0], [0.0, 11.067, 0.0], [0.0, 0.0, 21.0]], "atoms": ["S1 0.00 0.00 0.00", "Si2 -1.22 1.17 -1.32", "Ge3 1.25 -1.36 -1.30", "H -2.02 2.02 -0.37", "H 2.05 -2.11 -0.23", "Si 0.04 2.60 -2.71", "Ge -2.73 -0.17 -2.60", "Ge -0.10 -2.88 -2.63", "Ge 2.74 -0.04 -2.71"]}, "run_times": ["the ground state of a slab in VASP, in PBEsol and then r²SCAN, with its answer to a field (81 atoms): 674 s on 16 vCPUs (Intel Xeon).", "the ground state of a slab in VASP, in PBEsol and then r²SCAN and then HSE06 (81 atoms): 712 s on 16 vCPUs (Intel Xeon).", "a core hole of a slab in VASP, in PBEsol and then r²SCAN, 3 runs (81 atoms): 331 to 575 s each on 16 vCPUs (AMD EPYC, Intel Xeon).", "a core hole of a slab in VASP, in PBEsol and then r²SCAN and then HSE06, 3 runs (81 atoms): 637 to 937 s each on 16 vCPUs (AMD EPYC, Intel Xeon)."]}